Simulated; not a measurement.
{"formula": "Zr5Ni", "space_group": "P4/mmm", "property": "orbital make-up of the electronic states", "method": {"name": "r²SCAN, with Löwdin's projections of the states", "program": "our DFT code", "known_error": "In our tests on 61 crystals, our DFT code and VASP agreed within 0.05 eV on a centre and 1 point on a share nine times in ten, but another choice of orbitals often changes a share by 10 to 60% of itself, and typically moves a centre by 0.1 eV, or by 0.3 for an early metal's d and 0.7 for a metal's p."}, "notes": ["Our DFT code projects the states on free atoms' orbitals, made orthogonal by Löwdin's method, and our own script averages over energy, so counts and shares are approximate.", "A shell's centre is the mean energy of the middle 80% of its filled states, over all its element's atoms, and its marks are the means around their 10% and 90% points. Its count includes its share of the bonds, so a formally empty shell has one too.", "Energies are from the Fermi level, and states are counted down to −12 eV, or −17 for Zr 4d. A shell may have gaps between its marks, so its centre is a mean and needn't be a level. Weight in a distant band can pull a mark far out, and the centre too.", "Densities of states are of both spins, and are converged to about 5%, except beside narrow peaks and in dips. Those at the Fermi level are averaged over about 0.1 eV, so beside a steep edge they take in its tail.", "The rest of the states lies in shells that aren't named, such as most elements' outer s, or in no orbital, as between the atoms. Most metals' empty p shells aren't projected on, so their neighbours' counts and shares take in part of that weight."], "values": {"filled_shells": {"Zr 4d": {"electrons_per_atom": 3.1, "centre_eV": -1.55, "lower_mark_eV": -3.1, "upper_mark_eV": -0.3}, "Ni 3d": {"electrons_per_atom": 8.8, "centre_eV": -2.21, "lower_mark_eV": -3.1, "upper_mark_eV": -1.0}}, "states_at_the_fermi_level_per_eV_per_atom": 0.98, "mean_states_per_eV_per_atom_in_ranges_from_the_fermi_level": {"−1.5 to 0 eV": 1.17, "−0.3 to 0 eV": 0.96, "0 to 0.3 eV": 1.09, "0 to 1.5 eV": 1.18}, "shares_at_the_fermi_level_percent": {"Zr 4d": 75, "Ni 3d": 10, "the rest": 16}, "states_at_the_fermi_level_per_eV_per_atom_of_its_element": {"Zr 4d": 0.88, "Ni 3d": 0.58}}, "structure": {"cell": {"a": 3.207, "c": 12.167}, "sites": [["Zr", "1a", 0, 0, 0], ["Zr", "2g", 0, 0, 0.3682], ["Zr", "2h", 0.5, 0.5, 0.1878], ["Ni", "1d", 0.5, 0.5, 0.5]], "relaxed_in": "r²SCAN", "starting_structure": "a calculated one from the Alexandria database"}, "ground_state": {"method": "r²SCAN", "program": "our DFT code", "energy_above_hull_meV_per_atom": 61, "magnetic_order": "none"}, "notes_on_the_results": {"notes": ["Within 1.5 eV of the Fermi level the density of states, per eV and atom and averaged over about 0.1 eV, is highest (1.38) at −0.50 eV. Within 1.5 eV of the Fermi level it is lowest (0.97) at −0.25 eV."]}, "run_times": {"this_property": ["Our DFT code, r²SCAN single point with density of states (6 atoms, 363 k-points, 2,400-point k-mesh for the density of states): 42 s on 4 vCPUs (AMD EPYC)."]}}